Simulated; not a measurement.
{"step": "H2* → 2 H*", "covered_by": "Cl*, 7 in the cell, or 6.9 a nm²", "face": "RhAl(110)", "about": "Part of a network of reactions for the thermal atomic layer deposition of RhAl on itself. The slab was cut from the crystal at rev-vdW-DF2's lattice (a = 2.990 Å), and is 6.4 Å thick, with its lowest 50% of atoms held and Al and Rh outermost. In rev-vdW-DF2 it had the lowest surface energy of 8 endings of 5 low-index faces that aren't polar, each in its smallest cell, at chemical potentials midway between those of the film's equilibria with its two neighbouring solids. In rev-vdW-DF2's tests of this slab with Cl, CO and an adatom, a finer k-mesh than the energies' moved an energy of adsorption by up to 0.04 eV (2.3%), a wider cell (where the site was the same) by 0.009 eV (0.5%), and more held layers by 0.06 eV (3.7%), where the percentages are of those energies' mean size.", "method": "Plane-wave PAW DFT in our DFT code. rev-vdW-DF2 made the structures and vibrations, from starts that learned potentials proposed, and r²SCAN+rVV10, optB88-vdW and RPBE are single points on those structures. optB88-vdW is close kin to rev-vdW-DF2, so their agreement shows little. RPBE has no dispersion, so it binds large fragments too weakly, to the slab and to each other. A star marks what is adsorbed. Energies are electronic, with no zero-point energy unless they say so. PET-MAD ran with D3 dispersion. The slab is Al32Rh32, with its lowest 32 atoms held, in a cell of 1.01 nm² by 22.5 Å, with a dipole correction. Its k-mesh is 2×2 shifted for structures and 3×3 for energies, which are extrapolated from a Gaussian smearing of 0.2 eV. Each energy had a search for lower electronic states. rev-vdW-DF2's also tested for a magnet, and the other methods have spin only where it found one. In a bond or a structure the slab's atoms are marked (s) and the layer's (l), and z is from the slab's highest atom under the layer alone. Atoms count as bonded within 1.22 times the sum of their covalent radii plus 0.1 Å, and hollows of different stacking aren't told apart. Wavenumbers are with the slab held still, so by the reduced mass the stretch of a bond to one of its atoms is too low, by up to about half where that atom is much the lighter. The layer is held still too, so the stretch of a heavy atom's bond to one of its light atoms can be several times too low. The layer's copies are spectators, and whatever the equation names is added to them. Every structure has that same count, which stay whole on the slab but are arranged anew, and its energy is taken against the layer alone, as its own search arranged it, which needn't be the lowest way. What is added can squeeze the spectators into the rest of a small cell, which can cost more than on a wide face at this coverage. Only a metal atom that is added, bare or in a complex, may bond to spectators, and not if one of its ligands is their like. Any other bond to one counts as another species, and so as another step. Whether such a layer would form, or last at a process's temperature, isn't tested here. Each reactant and product is at its lowest found, in a cell of its own with the whole layer. But H2* was sought by landing the free molecule, so a lower form may lie behind a barrier. A path may pass through such a form, and the values still count from the given one.", "the_layer_alone_in_rev-vdW-DF2": {"copies_by_their_bonds": {"Cl to 1 Al and 1 Rh": 4, "Cl to 2 Al and 1 Rh": 2, "Cl to 1 Al and 2 Rh": 1}}, "search": "The learned potential PET-MAD began 18 scans and 40 guesses with the bonds half made, tried tops in 64 further arrangements of the spectators, and refined the lowest. DFT tried 3 of its lowest paths, and a lower one may exist. Moves between sites, of the spectators too, are taken to be faster than the step.", "known_errors": ["Against 15 barriers of small molecules on Ru, Rh, Ir and NiAl, derived from measurements (three are those of functionals that match molecular beams, one of them RPBE), the mean absolute error was 0.41 eV (46% of the mean size) in rev-vdW-DF2, 0.50 (55%) in r²SCAN+rVV10, 0.35 (39%) in optB88-vdW and 0.16 (18%) in RPBE. On average rev-vdW-DF2 put the 7 from the gas 0.56 eV (77%) too low, the 5 splittings on the surface 0.29 eV (31%) too low and the 3 recombinations 0.28 eV (22%) too high. In rev-vdW-DF2, 29 differences between them of over 0.2 eV (0.87 on average) were 58% off, and 86% had the right sign. So rev-vdW-DF2 missed our pass mark (0.2 eV and 25%, with differences under 50% off and 85% right in sign). RPBE met it. Trends between faces are barely tested. No measured case had a halogen, a precursor or a large ligand, or was on Mo or a silicide.", "That check is of clean faces. Among spectators only two values were checked, water's binding among O on Ru and CO's barrier to burning among O on Rh (with 0.44 of a layer, against the measured 0.5), and the mean absolute error was 0.18 eV (20% of the mean size) in rev-vdW-DF2, 0.33 (37%) in r²SCAN+rVV10, 0.18 (21%) in optB88-vdW and 0.27 (30%) in RPBE. These are too few for a pass.", "A lower arrangement may exist. A fragment that is no step's reactant has seldom had such a start.", "Of 161 random states and tops on covered faces, a search twice as long from another seed found one lower by over 0.1 eV for 29 (18%), by 1.12 eV at most, and only a higher one for 25. It found one for 1 of the 2 that had none.", "In 14 random cases with no spin in the narrower cells, VASP's r²SCAN+rVV10 gave the saddles' heights over their two ends within 0.008 eV of this program's on average (1.0% of their mean size), and 0.04 eV at worst."], "outcome": "The top is a saddle that was converged on DFT's forces, with a negative curvature along its mode. DFT relaxations from its two sides gave the structures before and after it. Those could stop at 0.05 eV/Å, so either may be a shelf and no true minimum.", "top_above_the_reactants_eV": {"covered": {"rev-vdW-DF2": 0.07, "r²SCAN+rVV10": 0.05, "optB88-vdW": 0.1, "RPBE": 0.08, "range": "0.05 eV, of values near zero (0.05 eV without RPBE)"}, "clean": {"rev-vdW-DF2": 0.01, "r²SCAN+rVV10": 0.0, "optB88-vdW": 0.03, "RPBE": 0.02}}, "top_above_the_free_molecule_eV": {"covered": {"rev-vdW-DF2": -0.26, "r²SCAN+rVV10": -0.32, "optB88-vdW": -0.17, "RPBE": -0.06, "range": "0.26 eV, 128% of their mean size (0.15 eV without RPBE)", "signs": "agree"}, "clean": {"rev-vdW-DF2": -0.51, "r²SCAN+rVV10": -0.72, "optB88-vdW": -0.38, "RPBE": -0.28}}, "top_above_the_products_eV": {"covered": {"rev-vdW-DF2": 0.36, "r²SCAN+rVV10": 0.59, "optB88-vdW": 0.33, "RPBE": 0.3, "range": "0.29 eV, 73% of their mean size (0.26 eV without RPBE)"}, "clean": {"rev-vdW-DF2": 0.48, "r²SCAN+rVV10": 0.49, "optB88-vdW": 0.48, "RPBE": 0.45}}, "reaction_energy_eV": {"covered": {"rev-vdW-DF2": -0.29, "r²SCAN+rVV10": -0.54, "optB88-vdW": -0.22, "RPBE": -0.22, "range": "0.32 eV, 101% of their mean size (0.32 eV without RPBE)", "signs": "agree"}, "clean": {"rev-vdW-DF2": -0.47, "r²SCAN+rVV10": -0.49, "optB88-vdW": -0.45, "RPBE": -0.43}}, "rise_of_the_top_from_the_clean_face_eV": {"rev-vdW-DF2": 0.24, "r²SCAN+rVV10": 0.4, "optB88-vdW": 0.21, "RPBE": 0.22, "range": "0.19 eV, 71% of their mean size (0.19 eV without RPBE)", "signs": "agree"}, "rates": {"about": "By transition-state theory, at kT/h over the highest in free energy of the top and the two sides, with no tunnelling, diffusion or count of equivalent paths. Where two fragments meet, a constant is per site, and is to be multiplied by both coverages. The adsorbate's atoms vibrate harmonically on a rigid slab, with imaginary modes and those under 50 cm⁻¹ raised to that, which understates the entropy of what is loosely bound. They leave out the layer's own vibrations and the entropy of its arrangements.", "°C": [200, 300, 400], "forward": {"rev-vdW-DF2_zero_point_change_to_the_top_eV": -0.07, "rev-vdW-DF2_prefactor_over_the_top_at_300_°C_per_s": "9.6e+12", "log10_rate_constant_per_s": {"rev-vdW-DF2": [12.9, 13.0, 13.0], "r²SCAN+rVV10": [13.0, 13.1, 13.1], "optB88-vdW": [12.6, 12.7, 12.8], "RPBE": [12.8, 12.9, 12.9], "range": [0.4, 0.4, 0.3], "range_without_RPBE": [0.4, 0.4, 0.3]}}, "backward": {"rev-vdW-DF2_zero_point_change_to_the_top_eV": -0.05, "rev-vdW-DF2_prefactor_over_the_top_at_300_°C_per_s": "2.5e+13", "log10_rate_constant_per_s": {"rev-vdW-DF2": [10.0, 10.7, 11.2], "r²SCAN+rVV10": [7.3, 8.5, 9.4], "optB88-vdW": [10.3, 11.0, 11.4], "RPBE": [10.6, 11.1, 11.6], "range": [3.3, 2.6, 2.2], "range_without_RPBE": [3.0, 2.5, 2.0]}}, "from_the_gas": {"about": "Of an ideal gas that is trapped at every collision, and then either leaves or takes this step, on 15 sites a nm². It assumes a free way to where the path begins, which may be a ready hole in the layer, so the real chance may be orders of magnitude lower.", "collisions_per_site_and_s_at_10_Pa": [57000.0, 52000.0, 48000.0], "log10_chance_per_collision_if_the_way_in_is_free": {"rev-vdW-DF2": [0.0, -0.1, -0.2], "r²SCAN+rVV10": [0.0, 0.0, -0.1], "optB88-vdW": [-0.3, -0.5, -0.6], "RPBE": [-1.2, -1.3, -1.3], "range": [1.2, 1.3, 1.2], "range_without_RPBE": [0.3, 0.5, 0.5]}}}, "in_rev-vdW-DF2": {"apart": {"H2*": "H to 1 Rh (×2)", "H*": "H to 1 Al and 2 Rh"}, "along_the_path": {"before": {"eV_against_the_top_on_the_structures_mesh": -0.08, "parting_H1–H2_Å": 0.89, "bonded": "H to 1 Rh (×2)"}, "top": {"eV_against_the_top_on_the_structures_mesh": 0.0, "parting_H1–H2_Å": 1.27, "bonded": "H to 1 Rh (×2)"}, "after": {"eV_against_the_top_on_the_structures_mesh": -0.1, "parting_H1–H2_Å": 1.96, "bonded": "H to 1 Rh (×2)"}}, "at_the_top": {"bonds_to_the_slab_Å": {"H1–Rh(s)": [1.61], "H2–Rh(s)": [1.63]}, "bader_charge_e": -0.1, "bader_charges_e": {"H1": -0.04, "H2": -0.06}, "work_function_eV": {"the_layer_alone": 5.66, "with_it": 5.53}, "wavenumbers_cm-1": "729i 342 447 469 1877 1951", "to_the_nearest_spectators_Å": ["H1–Cl(l) 2.67", "H1–Cl(l) 2.99", "H1–Cl(l) 3.35"], "structure_Å": "H1 0.00 0.00 1.25; H2 -1.00 0.78 1.29; Rh(s) -0.50 0.42 -0.22; Cl(l) 1.90 -1.78 1.86; Cl(l) 2.19 1.96 1.82; Cl(l) -1.44 -2.96 1.87"}}, "doubts": ["The barrier to getting through the layer from the gas has no estimate here, and may be what limits this step.", "Some of these results are doubtful; see the notes after them."], "notes_on_the_results": {"doubts": ["On PET-MAD 6 of 40 starts of H2* on the clean face broke up, so it may split as it lands. Its state is only the lowest that stayed whole."]}, "run_times": ["a search for a fragment's layers with the learned potential PET-MAD (80 atoms): 2,173 s on 16 vCPUs (AMD EPYC).", "anneals by molecular dynamics, and relaxations with a learned potential, and not DFT (71 atoms): 98 s on one shared H100.", "relaxations with a learned potential, and not DFT (71 atoms): 1 s on one shared H100.", "rev-vdW-DF2 relaxation of a slab in our DFT code, 5 runs (71 atoms): 30 to 61 s each on 16 vCPUs (AMD EPYC).", "rev-vdW-DF2 single point on a slab in our DFT code, with a search for lower electronic states, 3 runs (71 to 73 atoms): 10 to 214 s each on 16 vCPUs (AMD EPYC).", "a search for a fragment's poses with the learned potential PET-MAD (66 atoms): 281 s on 16 vCPUs (Intel Xeon).", "a search for a step's saddles with the learned potential PET-MAD, 2 runs (66 to 73 atoms): 347 to 519 s each on 16 vCPUs (AMD EPYC).", "a search for a fragment's poses among spectators with the learned potential PET-MAD (73 atoms): 337 s on 16 vCPUs (AMD EPYC).", "rev-vdW-DF2 search for a saddle and its ends in our DFT code, with the learned potential PET-MAD choosing the steps (73 atoms): 447 s on 16 vCPUs (Intel Xeon).", "r²SCAN+rVV10 single point on a slab in our DFT code, with a search for lower electronic states, 2 runs (71 to 73 atoms): 119 to 130 s each on 16 vCPUs (AMD EPYC, Intel Xeon).", "optB88-vdW single point on a slab in our DFT code, with a search for lower electronic states, 2 runs (71 to 73 atoms): 37 s each on 16 vCPUs (AMD EPYC).", "RPBE single point on a slab in our DFT code, with a search for lower electronic states, 2 runs (71 to 73 atoms): 23 to 30 s each on 16 vCPUs (AMD EPYC).", "rev-vdW-DF2 force constants of an adsorbate by finite differences in our DFT code (73 atoms): 215 s on 16 vCPUs (Intel Xeon)."]}